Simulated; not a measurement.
{"formula": "ScRuSb", "space_group": "Pnma", "property": "relaxed structure and formation energy", "method": {"name": "r²SCAN", "program": "dft", "known_error": "On compounds other than oxides and halides in our tests, it missed measured formation enthalpies by 0.06 eV per atom and volumes by 1.6% on average. Its competing phases and elements may have used any of our builds. Put on one zero, their energies agreed within 0.13 meV per atom in nine of ten, but about one magnetic run in fifty ended in another state."}, "notes": ["A learned potential took the relaxation's first steps, and DFT finished it. No distortion of lower symmetry was looked for, except any that an order of spins or orbitals brings, so the crystal may be unstable against one.", "The values with spin–orbit coupling rest on a further run, with no atom moved. All the others leave it out.", "The hull is built from a list of measured and predicted phases of these elements, in the same method. Most of those were relaxed by a learned potential and then loosely by DFT, which in a few left the potential's cell as it was.", "In our tests the cohesive energies of 22 transition metals missed by 0.4 eV per atom on average, and a compound carries its elements' errors in proportion.", "The states at the Fermi level are averaged over about 0.1 eV.", "The formation energy is relative to hcp Sc (ferromagnetic in r²SCAN, unlike the real metal; the moments lower that metal by about 40 meV per Sc atom), hcp Ru and rhombohedral Sb."], "values": {"formation_energy_eV_per_atom": -0.761, "energy_above_hull_meV_per_atom": 51, "cohesive_energy_eV_per_atom": 5.05, "band_gap_eV": 0.0, "states_at_fermi_level_per_eV_per_atom": 0.21, "unenhanced_sommerfeld_coefficient_mJ_per_K2_per_mol_of_atoms": 0.49, "density_g_per_cm3": 7.74, "volume_Å3_per_atom": 19.15, "magnetic_order": "none", "formation_energy_with_spin_orbit_eV_per_atom": -0.758, "band_gap_with_spin_orbit_eV": 0.0, "states_at_fermi_level_with_spin_orbit_per_eV_per_atom": 0.2, "dimensions_of_bonding": 3, "is_polar": false, "nearest_neighbours_Å": {"Ru–Sb": 2.61, "Sc–Ru": 2.79}, "neighbours": {"Sc": "6 Ru (4 at 2.79 to 3.07 and 2 at 3.50 Å), 6 Sb at 2.98 to 3.37 Å and 2 Sc at 3.47 Å", "Ru": "4 Sb (2 at 2.61, 1 at 2.63 and 1 at 2.65 Å), 6 Sc (4 at 2.79 to 3.07 and 2 at 3.50 Å) and 2 Ru at 3.15 Å", "Sb": "4 Ru (2 at 2.61, 1 at 2.63 and 1 at 2.65 Å) and 6 Sc at 2.98 to 3.37 Å"}, "lowest_mixture_of_other_formulas": [{"formula": "ScRu2Sb", "space_group": "Fm-3m", "share_of_atoms": 0.667, "formation_energy_eV_per_atom": -0.658, "structure_is_from": "the Materials Project"}, {"formula": "ScSb", "space_group": "Fm-3m", "share_of_atoms": 0.333, "formation_energy_eV_per_atom": -1.121, "structure_is_from": "the Materials Project"}], "energy_above_that_mixture_meV_per_atom": 51}, "structure": {"cell": {"a": 6.837, "b": 4.475, "c": 7.509}, "sites": [["Sc", "4c", 0.0057, 0.25, 0.2104], ["Ru", "4c", 0.3491, 0.25, 0.9469], ["Sb", "4c", 0.2287, 0.25, 0.6113]], "relaxed_in": "r²SCAN", "before_relaxation": {"source": "a calculated one from the Alexandria database", "space_group": "Pnma", "cell": {"a": 6.814, "b": 4.495, "c": 7.583}, "sites": [["Sc", "4c", 0.0026, 0.25, 0.2105], ["Ru", "4c", 0.3473, 0.25, 0.9462], ["Sb", "4c", 0.2311, 0.25, 0.6109]]}}, "notes_on_the_results": {"notes": ["Another structure of this formula, one built by analogy with a form of ScRuP, in space group P-62m, lies 16 meV per atom above the crystal.", "No lower state came from starting with parallel spins.", "It has no gap, as the valence and conduction bands overlap, by at least 0.27 eV.", "With spin–orbit coupling it has no gap, as the valence and conduction bands overlap by at least 0.27 eV. Without it there is none, as they overlap by at least 0.27 eV. The two overlaps come from different k-points, so a change in them needn't all be the coupling's."]}, "run_times": {"relaxation_and_ground_state": ["The learned potential PET-MAD, first guess at the structure, which DFT may not use (12 atoms): 13 s on 4 vCPUs (AMD EPYC).", "r²SCAN single point, 4 runs (12 atoms): from 14 s (144 k-points, light settings) to 38 s (144 k-points, spin-polarised, light settings) on 4 vCPUs (Intel Xeon), summing to 1.7 min.", "r²SCAN single point (12 atoms, 400 k-points): 17 s on 16 vCPUs (Intel Xeon).", "r²SCAN relaxation (12 atoms, 168 k-points, 7 steps): 20 s on 16 vCPUs (Intel Xeon).", "r²SCAN single point with band energies, 2 runs (12 atoms, 192 k-points): 16 s (bands at 198 k-points) and 26 s (bands at 560 k-points) on 16 vCPUs (Intel Xeon).", "r²SCAN single point with band energies (12 atoms, 192 k-points, bands at 21 k-points): 29 s on 4 vCPUs (Intel Xeon).", "r²SCAN single point with density of states (12 atoms, 108 k-points, 864-point k-mesh for the density of states): 21 s on 16 vCPUs (Intel Xeon).", "r²SCAN+SOC single point with density of states (12 atoms, 108 k-points, 864-point k-mesh for the density of states): 68 s on 16 vCPUs (Intel Xeon).", "r²SCAN+SOC single point with band energies (12 atoms, 108 k-points, bands at 16 k-points): 22 s on 16 vCPUs (Intel Xeon).", "Together these used 60 vCPU-minutes."]}}